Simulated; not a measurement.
{"formula": "SbS2", "space_group": "C2/m", "property": "electronic permittivity and Born charges", "method": {"name": "HSE06 perturbation theory, with the ions held, on the structure from r²SCAN+rVV10", "program": "dft", "known_error": "In our tests of HSE06 on 19 crystals without moments, the electronic permittivity was typically 2% from the measured one, and at worst 35% too low."}, "notes": ["The indices and the reflectance, at normal incidence, hold well below the gap and above the vibrations, and the polarisability is by Clausius and Mossotti's relation. A single permittivity is a mean over directions, and the single index and the reflectance follow from the mean electronic permittivity. The principal indices are listed lowest first, and the birefringence is their spread.", "Tensors have x along a and y in the plane of a and b, and a Born tensor is that of the atom at its site's listed position, with a row for each direction of the field. An element's sites are numbered in the structure's order.", "The structure's stability wasn't tested in HSE06.", "The values leave out spin–orbit coupling.", "The remaining notes are on the crystal's structure and ground state.", "Without spin–orbit coupling, a narrow gap in r²SCAN+rVV10 of a compound of Sb, Te, Hg or Tl can be too wide as well as too narrow."], "caution": "Some of these results are doubtful; see the notes after them.", "structure": {"cell": {"a": 13.69, "b": 3.926, "c": 5.507, "beta": 109.3}, "sites": [["Sb", "4i", 0.1413, 0, 0.2554], ["S", "4i", 0.2185, 0, 0.7258], ["S", "4i", 0.4944, 0, 0.6824]], "relaxed_in": "r²SCAN+rVV10", "starting_structure": "a calculated one from the Alexandria database"}, "values": {"electronic_permittivity": 11.0, "refractive_index": 3.32, "principal_refractive_indices": [2.855, 3.371, 3.682], "birefringence": 0.827, "reflectance_below_the_gap": 0.288, "electronic_polarisability_Å3_per_formula_unit": 12.8, "electronic_permittivity_tensor": [[11.3, 0, -0.48], [0, 13.6, 0], [-0.48, 0, 8.22]], "born_charges_e": [{"site": "Sb", "mean": 4.76, "tensor": [[4.7, 0, 1.04], [0, 6.7, 0], [-0.14, 0, 2.89]]}, {"site": "S1", "mean": -2.76, "tensor": [[-2.54, 0, -1.05], [0, -3.73, 0], [-0.09, 0, -2.03]]}, {"site": "S2", "mean": -2.0, "tensor": [[-2.16, 0, 0.01], [0, -2.97, 0], [0.23, 0, -0.87]]}]}, "ground_state": {"method": "r²SCAN+rVV10", "program": "dft", "energy_above_hull_meV_per_atom": 27, "magnetic_order": "none"}, "notes_on_the_results": {"notes": ["Light that passes straight through the layers has indices of 3.356 and 3.682, which differ by 0.326.", "Where the gap without exact exchange is narrow or closed, as it is here, HSE06's electronic permittivity can be far off.", "The remaining notes are on the crystal's structure and ground state.", "Another structure of this formula, one built by analogy with a form of BiS₂, in space group C2/m too but with its atoms arranged differently, lies 20 meV per atom below the crystal."]}, "run_times": {"this_property": ["HSE06 single point (6 atoms, 72 k-points): 8 s on 16 vCPUs (AMD EPYC).", "HSE06 DFPT permittivity and Born charges with their ground state (6 atoms, 72 k-points): 12 min on 16 vCPUs (AMD EPYC).", "HSE06 DFPT permittivity and Born charges with their ground state (6 atoms, 243 k-points, 400-point k-mesh for the field's response in a reduced basis, 18-point k-mesh for the exact exchange in that response): 15 min on 32 vCPUs (AMD EPYC).", "Together these used 11 vCPU-hours."]}}